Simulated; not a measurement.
{"what": "Modifying a surface, as before an etch: added F, on bare Cu(100)", "coverage": "24 F atoms in the cell, which is 23.7 per nm², or 3/2 for each (1×1) cell of the unreconstructed face", "series": "The coverage changes, through 1, 4, 8, 12, 16 and 24 in the cell.", "method": "Plane-wave PAW DFT in our DFT code, with a smooth cutoff centred on 570 eV, a Γ-centred 3×3 mesh, a dipole correction, and Gaussian smearing of 0.2 eV, extrapolated to zero. Slabs and gases were relaxed in r²SCAN+rVV10. RPBE and rev-vdW-DF2 are single points on the r²SCAN+rVV10 structures and lattice, and of those only rev-vdW-DF2 has dispersion. The cell keeps the untreated lattice, so a modified layer can be strained. Energies have no zero-point, thermal or spin–orbit terms, and none is a barrier. Each slab's energy had a search for lower electronic states, spin-polarised ones included. Each gas is the lowest of a few shapes, in each functional's own lowest spin, which needn't be the measured ground state.", "starting_surface": "Cu₈₀, over 101.4 Å². The slab was cut from the bulk crystal, with 5 atomic layers. The lowest 2 are held at the bulk's places.", "search": "Basin hopping with short anneals, on the learned potentials PET-MAD-XS and PET-MAD-S (1.6), which have no spin, tried 19,803 structures, with the added atoms on the surface, in its bonds and beneath it. From the lowest, 400 more were tried on another learned potential. The lowest structures on like materials, at a lower coverage (repeated at other sites) and with other added elements were also tried here, first on a learned potential. The surface's own atoms could move, but none was added or lost. A structure didn't count if a molecule had come off, if two like added atoms had bonded, if one lay among the held atoms, or if it stood over 6 Å above the starting top. DFT calculated 20 of them and relaxed 10, with PET-MAD-S choosing the optimiser's steps. DFT ranked them without spin, apart from the few that had a search for lower states, and then tried 17 of the others again with spin. The lowest in this cell needn't be the real surface's form, nor one that it can reach.", "known_errors": "This kind's check against measurements passed for structures, and missed for energies and levels. In r²SCAN+rVV10, 25 bond lengths of adatoms on metals, Si and Ge were off by a mean 1.3% (0.03 Å), and the commonest site was right in all 30 layers, though for I on Ni(100) the lowest structure was a rebuilt one, and not the measured overlayer. It overbound H, O, Cl and I on metals by a mean 12% of the bond to the free atom (0.41 eV in 14 cases, against a mark of 8%), and by 28% in the four with a halogen. On those 14, rev-vdW-DF2 erred by 12% and RPBE by 5%. They take the lowest calculated coverage, which can be below the measured one. In r²SCAN+rVV10, eight changes of a work function, ionisation energy or electron affinity were off by a mean 38% (0.51 eV, against a mark of 25%), and 11 of 12 measured signs were right. The largest error was 87% (2.6 eV), for O on diamond, where the search found a rebuilt layer that the real surface needn't have. Against nine measured enthalpies of reactions among main-group gases, the bare electronic energies were off by a mean 2% (0.16 eV) in r²SCAN+rVV10, 8% in RPBE, 5% in rev-vdW-DF2 and 2% in HSE06. Against four of tungsten's fluorides, which also lack spin–orbit coupling, r²SCAN+rVV10 overbound by a mean 7% (0.9 eV). Removal energies haven't been checked against measurements, and aren't etch rates. They can jump by several eV between coverages, with how well the hole heals. Of about 1,600 whose remaining atoms another calculation also reached, a fifth were over 10% lower with the rest in its lowest known form. RPBE's removal energies can be far below the others'. In one test each on Si, TiN and HfO₂, relaxing the slabs in RPBE at its own volume raised them by 1, 5 and 19% (up to 0.65 eV), which closed under a fifth of that difference. A second search, twice as hard and from another seed, ended over 0.05 eV a cell above or below the first in 3 of 78 plain overlayers, and in 33 of 76 rebuilt layers. Those 33 differed by a median 3% of the mean reaction energy (0.04 eV), and four by over 10%. On the same structures and one k-point, VASP differed from our DFT code by a mean 0.7% in both 173 reaction energies (0.01 eV) and 100 removal energies (0.03 eV). Lower structures can still have been missed. A rebuilt layer's shift of levels depends on the structure that its search ended in, which all the methods share. In 76 such layers a second search moved it by a mean 22% (0.24 eV) in r²SCAN+rVV10, and by up to 2 eV, with a change of sign. It moved 78 plain overlayers' shifts by a mean 4%, and seven of those by 0.05 to 0.5 eV.", "lowest_structure_in_r²SCAN+rVV10": "Back bonds broken in the cell: 44. Added atoms that lie beneath a neighbour: 12. Atoms other than H, N, O, S and halogens that lie over 1.2 Å from the starting places that they best match: 8 Cu (up to 4.1 Å; 6 lifted by over 1.5 Å, and at most 3.4). With so many moved, another matching of the atoms could give far fewer broken and new bonds.", "reaction_energies_eV (negative is downhill)": [{"reaction": "1/2 F₂(g) → F(surface)", "mean_from_the_starting_surface": {"r²SCAN+rVV10": -2.9, "RPBE": -2.22, "rev-vdW-DF2": -2.51}, "methods_on_its_sign": "they agree", "mean_from_16_to_24_in_the_cell": {"r²SCAN+rVV10": -2.71, "RPBE": -2.06, "rev-vdW-DF2": -2.29}}, {"reaction": "F(g) → F(surface)", "mean_from_the_starting_surface": {"r²SCAN+rVV10": -3.77, "RPBE": -3.2, "rev-vdW-DF2": -3.69}, "methods_on_its_sign": "they agree"}, {"reaction": "HF(g) → F(surface) + 1/2 H₂(g)", "mean_from_the_starting_surface": {"r²SCAN+rVV10": -0.09, "RPBE": 0.48, "rev-vdW-DF2": 0.2}, "methods_on_its_sign": "they disagree"}], "taking_off_an_atom": {"about": "The energy to take one atom of the surface into the gas, alone or with ligands from within 5 Å. PET-MAD-S ranked up to 12 unlike atoms that have enough within that reach, mostly with only their own and the nearest others, and DFT relaxed what the easiest of those left behind. That had no further search, so each value is an upper bound on its reaction's energy in this cell. A lone atom was taken from a modified site. Bonds and moves are net changes, since a like atom can drop into the hole. Only these products were tried.", "from_this_surface": [{"leaves_as": "Cu(g)", "its_unpaired_electrons_in_r²SCAN+rVV10": 1, "energy_eV": {"r²SCAN+rVV10": 4.39, "RPBE": 3.01, "rev-vdW-DF2": 3.76}, "methods_on_the_sign": "they agree", "bonds_cut": {"Cu–Cu": 7, "Cu–F": 2}, "net_bonds_gained_by_the_rest": {"Cu–F": 1}, "atoms_tried": 12, "largest_move_of_the_rest_Å": 0.49}, {"leaves_as": "CuF(g)", "its_unpaired_electrons_in_r²SCAN+rVV10": 0, "energy_eV": {"r²SCAN+rVV10": 3.65, "RPBE": 1.78, "rev-vdW-DF2": 2.77}, "methods_on_the_sign": "they agree", "bonds_cut": {"Cu–Cu": 7, "Cu–F": 5}, "net_bonds_gained_by_the_rest": {"Cu–F": 2}, "its_ligands": "It had 1 of its 1 ligand, but by the net change it left 1 of those behind, and took 1 from other atoms.", "atoms_tried": 12, "largest_move_of_the_rest_Å": 1.36}, {"leaves_as": "CuF₂(g)", "its_unpaired_electrons_in_r²SCAN+rVV10": 1, "energy_eV": {"r²SCAN+rVV10": 3.61, "RPBE": 1.2, "rev-vdW-DF2": 2.56}, "methods_on_the_sign": "they agree", "bonds_cut": {"Cu–Cu": 7, "Cu–F": 5}, "net_bonds_gained_by_the_rest": {"Cu–F": 1}, "its_ligands": "It had 2 of its 2 ligands already.", "atoms_tried": 12, "largest_move_of_the_rest_Å": 1.53}], "from_the_starting_surface": [{"leaves_as": "Cu(g)", "its_unpaired_electrons_in_r²SCAN+rVV10": 1, "energy_eV": {"r²SCAN+rVV10": 4.73, "RPBE": 3.5, "rev-vdW-DF2": 4.13}, "methods_on_the_sign": "they agree", "bonds_cut": {"Cu–Cu": 8}, "atoms_tried": 1, "largest_move_of_the_rest_Å": 0.03}]}, "the_modified_layer": {"about": "All in r²SCAN+rVV10, as means over each group. For the surface's own atoms, two numbers are the values before and after the modification. Bonds are judged by distance. A back bond joins two of the starting surface's atoms, other than H and terminal groups, and counts as broken once it's 25% longer or another atom has gone into it. ICOHP (more negative for a stronger covalent bond, and not a bond energy) and the bond order ICOBI come from our DFT code's own, still provisional projection, and compare only between bonds of the same elements. Bader's charges are left out where their basins are in doubt. Löwdin's depend on the projection, and show only trends.", "added_atoms": [{"atoms": "9 F, bonded to 3 Cu, with at least one of those over 0.6 Å above it", "height_over_those_Å": 0.42, "Bader_charge_e": -0.73, "Löwdin_charge_e": -0.67, "F–Cu": {"length_Å": 2.071, "range_Å": [1.91, 2.37], "ICOHP_eV": -1.16, "ICOBI": 0.13}}, {"atoms": "7 F, bonded to 2 Cu", "height_over_those_Å": 0.78, "Bader_charge_e": -0.68, "Löwdin_charge_e": -0.63, "F–Cu": {"length_Å": 1.877, "range_Å": [1.84, 1.9], "ICOHP_eV": -2.09, "ICOBI": 0.26}}, {"atoms": "5 F, bonded to 3 Cu", "height_over_those_Å": 0.66, "Bader_charge_e": -0.7, "Löwdin_charge_e": -0.64, "F–Cu": {"length_Å": 2.006, "range_Å": [1.9, 2.2], "ICOHP_eV": -1.4, "ICOBI": 0.16}}, {"atoms": "3 F, bonded to 2 Cu, with at least one of those over 0.6 Å above it", "height_over_those_Å": 0.26, "Bader_charge_e": -0.73, "Löwdin_charge_e": -0.67, "F–Cu": {"length_Å": 1.942, "range_Å": [1.89, 2.02], "ICOHP_eV": -1.64, "ICOBI": 0.18}}], "lowest_and_highest_added_atom_over_the_starting_top_Å": [-0.3, 4.27], "mean_distance_to_the_nearest_like_added_atom_Å": {"F": 2.6}, "the_surface's_atoms": [{"atoms": "7 Cu, bonded to 1 F of the added atoms", "rise_Å": -0.03, "Bader_charge_e": [0.01, 0.25], "change_of_Löwdin_charge_e": 0.17, "back_bonds_an_atom": {"before": 11.4, "kept": 8.7, "broken": 2.7}, "kept_back_bonds": {"to": "Cu", "length_Å": [2.514, 2.512], "ICOHP_eV": [-0.83, -0.84], "ICOBI": [0.105, 0.117]}}, {"atoms": "5 Cu, bonded to 2 F of the added atoms", "rise_Å": -0.01, "Bader_charge_e": [-0.01, 0.43], "change_of_Löwdin_charge_e": 0.36, "back_bonds_an_atom": {"before": 8.8, "kept": 7.6, "broken": 1.2}, "kept_back_bonds": {"to": "Cu", "length_Å": [2.503, 2.534], "ICOHP_eV": [-0.88, -0.78], "ICOBI": [0.122, 0.118]}}, {"atoms": "3 Cu, bonded to 3 F of the added atoms", "rise_Å": 0.13, "Bader_charge_e": [-0.02, 0.52], "change_of_Löwdin_charge_e": 0.44, "back_bonds_an_atom": {"before": 8.0, "kept": 7.3, "broken": 0.7}, "kept_back_bonds": {"to": "Cu", "length_Å": [2.498, 2.572], "ICOHP_eV": [-0.89, -0.73], "ICOBI": [0.127, 0.117]}}, {"atoms": "1 Cu, bonded to 4 F of the added atoms", "rise_Å": 1.32, "Bader_charge_e": [-0.02, 1.37], "change_of_Löwdin_charge_e": 1.15, "size_of_the_Hirshfeld_moment_μB": [0, 0.71], "back_bonds_an_atom": {"before": 8.0, "kept": 1.0, "broken": 7.0}, "kept_back_bonds": {"to": "Cu", "length_Å": [2.518, 3.007], "ICOHP_eV": [-1.08, -0.04], "ICOBI": [0.151, 0.01]}}, {"atoms": "4 lifted Cu, bonded to 4 F of the added atoms", "rise_Å": 2.87, "Bader_charge_e": [-0.02, 1.35], "change_of_Löwdin_charge_e": 1.15, "size_of_the_Hirshfeld_moment_μB": [0, 0.68], "back_bonds_an_atom": {"before": 8.0, "kept": 1.8, "broken": 6.2}, "kept_back_bonds": {"to": "Cu", "length_Å": [2.517, 3.021], "ICOHP_eV": [-1.09, -0.03], "ICOBI": [0.152, 0.01]}}, {"atoms": "2 lifted Cu, bonded to 5 F of the added atoms", "rise_Å": 2.32, "Bader_charge_e": [-0.02, 1.39], "change_of_Löwdin_charge_e": 1.19, "size_of_the_Hirshfeld_moment_μB": [0, 0.73], "back_bonds_an_atom": {"before": 8.0, "kept": 2.5, "broken": 5.5}, "kept_back_bonds": {"to": "Cu", "length_Å": [2.517, 3.009], "ICOHP_eV": [-1.09, -0.04], "ICOBI": [0.152, 0.009]}}, {"atoms": "1 Cu, bonded to 6 F of the added atoms", "rise_Å": 1.47, "Bader_charge_e": [-0.02, 1.44], "change_of_Löwdin_charge_e": 1.22, "size_of_the_Hirshfeld_moment_μB": [0, 0.74], "back_bonds_an_atom": {"before": 8.0, "kept": 0.0, "broken": 8.0}}], "broken_back_bonds_in_the_cell": 44, "the_cell's_net_and_summed_absolute_moments_μB": {"after": [0.27, 6.8]}}, "levels_eV": {"work_function_before_and_after": {"r²SCAN+rVV10": [4.59, 6.37], "RPBE": [4.34, 6.35], "rev-vdW-DF2": [4.76, 6.81]}, "its_change": {"r²SCAN+rVV10": 1.78, "RPBE": 2.01, "rev-vdW-DF2": 2.05}}, "other_structures": {"others_that_r²SCAN+rVV10_relaxed_to_within_0.01_to_0.2_eV_a_cell": 3, "some_with_other_sites_or_bonds (which needn't be the next lowest)": [{"r²SCAN+rVV10_energy_above_this_one_eV_a_cell": 0.28, "added_atoms": "14 F bonded to 3 Cu, with at least one of those over 0.6 Å above it; 4 F bonded to 2 Cu; 4 F bonded to 3 Cu; 2 F bonded to 4 Cu, with at least one of those over 0.6 Å above it. Broken bonds of the surface's own: 44."}]}, "structure": {"about": "Relaxed in r²SCAN+rVV10, in Cartesian Å, and without its 32 deepest atoms.", "cell": [[10.07, 0.0, 0.0], [0.0, 10.07, 0.0], [0.0, 0.0, 27.0]], "added": ["F 6.59 6.15 13.36", "F 1.41 7.98 13.05", "F 9.53 5.96 13.02", "F 3.98 7.27 12.93", "F 4.44 9.88 11.88", "F 2.07 0.34 11.87", "F 6.78 8.13 11.81", "F 6.90 0.74 11.43", "F 9.45 9.96 11.42", "F 3.87 5.45 10.88", "F 6.53 5.48 10.83", "F 9.08 7.18 10.76", "F 0.79 5.08 10.73", "F 7.83 3.21 10.62", "F 1.92 7.48 10.56", "F 2.55 2.78 10.46", "F 5.03 2.71 10.46", "F 0.04 2.08 10.03", "F 5.01 7.77 9.93", "F 2.47 0.05 9.33", "F 5.21 0.33 9.24", "F 7.37 8.64 8.91", "F 0.01 9.13 8.91", "F 7.87 1.22 8.78"], "others": ["Cu 2.99 8.79 12.45", "Cu 8.01 6.82 12.31", "Cu 5.20 6.14 12.06", "Cu 0.89 6.56 11.94", "Cu 3.68 1.36 11.01", "Cu 8.52 1.43 10.88", "Cu 6.10 9.32 10.55", "Cu 0.93 9.88 10.40", "Cu 6.31 3.72 9.25", "Cu 3.80 3.84 9.20", "Cu 1.25 3.67 9.19", "Cu 3.72 6.41 9.12", "Cu 8.87 3.83 9.08", "Cu 8.81 6.32 9.07", "Cu 6.29 6.32 9.05", "Cu 1.27 6.31 9.05", "Cu 2.53 5.01 7.41", "Cu 5.04 5.01 7.41", "Cu 7.54 5.01 7.39", "Cu 0.02 5.04 7.37", "Cu 5.02 2.55 7.37", "Cu 2.51 0.01 7.37", "Cu 5.00 10.06 7.36", "Cu 7.53 10.00 7.35", "Cu 2.53 2.55 7.35", "Cu 7.53 2.56 7.34", "Cu 0.02 7.56 7.33", "Cu 0.04 2.57 7.30", "Cu 2.53 7.53 7.29", "Cu 7.54 7.49 7.28", "Cu 5.00 7.52 7.28", "Cu 0.01 0.09 7.26", "Cu 3.78 1.26 5.60", "Cu 6.29 1.25 5.60", "Cu 3.77 8.83 5.58", "Cu 6.30 3.76 5.58", "Cu 1.27 1.27 5.57", "Cu 6.28 8.82 5.57", "Cu 8.82 6.29 5.57", "Cu 3.78 3.78 5.57", "Cu 1.25 6.29 5.57", "Cu 8.80 1.26 5.57", "Cu 1.27 8.82 5.56", "Cu 8.81 3.78 5.56", "Cu 6.29 6.27 5.56", "Cu 8.81 8.81 5.56", "Cu 1.27 3.80 5.55", "Cu 3.77 6.27 5.55"]}, "run_times": ["r²SCAN+rVV10 relaxation of the starting surface in our DFT code, with other functionals' single points (80 atoms): 1,246 s on 16 vCPUs (AMD EPYC).", "r²SCAN+rVV10 relaxations of a gas in our DFT code, with other functionals' single points, 7 runs (1 to 3 atoms): 29 to 1,851 s each on 8 vCPUs (AMD EPYC, Intel Xeon).", "relaxations with the treatment undone, on the learned potential PET-MAD-S (1.6): 28 s on 32 vCPUs (Intel Xeon).", "r²SCAN+rVV10 relaxations of the surfaces that products leave behind, in our DFT code, with other functionals' single points, 2 runs (79 to 101 atoms): 640 to 20,426 s each on 32 vCPUs (AMD EPYC, Intel Xeon).", "basin hopping on the learned potentials PET-MAD-XS and PET-MAD-S (1.6), 2 runs (104 atoms): 2,113 to 2,282 s each on 16 vCPUs (AMD EPYC, Intel Xeon).", "random changes to structures, with no calculation, 2 runs: 6 to 8 s each on 4 vCPUs (Intel Xeon).", "relaxations with a learned potential, and not DFT, 5 runs (104 atoms): 2 to 98 s each on one shared H100.", "r²SCAN+rVV10 relaxations of a coverage's candidates in our DFT code, with other functionals' single points, 2 runs (104 atoms): 14,215 to 23,692 s each on 32 vCPUs (Intel Xeon)."]}